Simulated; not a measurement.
{"molecule": "MoBr(CO)3", "what": "How bromotricarbonylmolybdenum ionises, takes up an electron and breaks into ions, in the gas", "formula": "C3BrMoO3", "ligands": {"CO": "carbonyl"}, "about": "Each species is calculated as one molecule in vacuum, in its lowest form found. Molecules are chosen to fill series, and some have never been made.", "series": ["The ions of MBr(CO)3, in the gas", "The ions of Mo(CO)3X, in the gas", "The ions of MoBrₙ(CO)3, in the gas", "The ions of MoBr(CO)ₙ, in the gas", "Ions by the loss of Br from MBr(CO)3, in the gas", "Ions by the loss of X from Mo(CO)3X, in the gas", "Ions by the loss of Br from MoBr(CO)ₙ, in the gas", "Ions by the loss of CO from MBr(CO)3, in the gas", "Ions by the loss of CO from Mo(CO)3X, in the gas", "Ions by the loss of CO from MoBrₙ(CO)3, in the gas", "Ions by the loss of CO from MoBr(CO)ₙ, in the gas"], "method": {"program": "PySCF 2.15.1, with density fitting. Our own code converges most of its orbitals, by direct minimisation, moves the atoms, and does some of its sums in a faster order.", "structures": "Relaxed in ωB97X-D3(BJ) and def2-TZVP (def2-SVP on C and H past 12 atoms), with core potentials beyond Kr, and with diffuse s and p functions for an anion. Differences of its forces gave the harmonic vibrations. Hirshfeld's charges and spins rest on spherical, spin-restricted Hartree–Fock atoms in their ground configurations, with fractional fillings.", "search": "A neutral's shapes, conformers and spins were searched with the learned potential OrbMol-v2, and then with DFT. Each ion was relaxed in its likely spins, first in def2-SVP, from the neutral's structure, from forms that the potential proposed and, with up to 8 atoms, from stretched and bent ones. It's the lowest form that any start reached, even if its bonds changed. Other isomers weren't searched for, and may lie lower.", "energies": "Differences of single points on those structures, with all electrons and scalar relativity (X2C), in x2c-TZVPPall with diffuse s, p and d functions (on H, x2c-TZVPall with a diffuse s). Each electronic state is the lowest found in ωB97X-D3(BJ), and the other methods start from it. Open shells are unrestricted, and so is a singlet where that was found to lower it. The main method is ωB97M-V, whose VV10 term is added after convergence, and B2GP-PLYP is a double hybrid. Each species has the spin that is lowest in ωB97M-V, unless all three other functionals put another lower. PBE0, and r²SCAN more so, tend to spread a hole or an extra electron too widely, which makes such ions too stable. An anion counts only if it holds its electron, in ωB97M-V and at its own structure, since the energy of one that doesn't depends on the basis.", "CCSD(T)": "On BHandHLYP's determinant of the same state, in x2c-QZVPPall with diffuse s to f functions (on H, x2c-TZVPPall with diffuse s and p). The empty orbitals are cut to the natural ones with fillings over about 10⁻⁴, and MP2 adds the rest. The valence is correlated, with the outer core of groups 1 to 12 and the filled d shell of groups 13 and 14. It isn't extrapolated to a complete basis.", "shared_terms": "Every method's value includes the same spin–orbit shift, from two-component X2C with Boettger's screening, in a split-valence basis, with 30% exact and 70% non-collinear Slater exchange, whose spin part is scaled where a transition metal's spin would otherwise change. In tests that scaling itself lowered a state by up to 0.14 eV (2% of an ionisation energy), and which states had it isn't recorded. The shift can also miss much of a degenerate level's lowering, which matters most in small radicals of heavy metals. Adiabatic values and thresholds are for 0 K, with the same unscaled zero-point energies. Vertical ones have none. An affinity is positive where the anion lies below the neutral.", "neutrals_whose_search_was_refined_in_PBE0-D3(BJ)_in_dft": ["Mo(CO)3", "CO"]}, "checks_against_measurements": ["On 24 measured vertical ionisation energies of transition metals' compounds (d⁰ and d¹⁰ halides and oxides, metallocenes and two carbonyls), ωB97M-V is off by a mean of 0.22 eV (2.3%), which passes the limit of 5% that was set beforehand, as do its trends. It had no case like this one, so this counts as unchecked.", "On 23 measured adiabatic ionisation energies of transition metals' compounds (small oxides, carbonyls, Cp compounds and three monofluorides), ωB97M-V is off by a mean of 0.22 eV (2.9%), which passes the limit of 5% that was set beforehand, as do its trends. It had no case like this one, so this counts as unchecked.", "On 36 measured adiabatic electron affinities of transition metals' compounds (mostly oxides and carbonyls, with only two halides), ωB97M-V is off by a mean of 0.20 eV (9.8%), which passes the limit of 12% that was set beforehand, as do its trends. It had no case like this one, so this counts as unchecked.", "On 14 measured vertical detachment energies (two thirds of them of metal halides' closed-shell anions), ωB97M-V is off by a mean of 0.13 eV (2.7%), but that is too few to judge. It gave no value for 1 more. Its mean signed error is -2.0%, and its largest is 0.22 eV. Its differences between related molecules are 17% off, and 5 of the 5 that are clearly not zero have the right sign. The other methods' mean errors are PBE0-D3(BJ) 11.1% on 14, r²SCAN-D4 15.0% on 14, B2GP-PLYP-D3(BJ) 5.4% on 14, CCSD(T) 1.2% on 14.", "On 16 measured thresholds of dissociative ionisation (of halomethanes, three hydrides and three carbonyls), ωB97M-V is off by a mean of 0.25 eV (2.1%), which passes the limit of 3% that was set beforehand, as do its trends. It had no case like this one, so this counts as unchecked.", "Vertical affinities and the other thresholds have no check of their own."], "check_of_the_search": "120 of these molecules, of up to 25 atoms, were drawn at random and calculated again from other starts, with twice the search. Of 63 main-group ones, 59 kept their ionisation energies and adiabatic affinity within 0.05 eV (about 0.5% of an ionisation energy), and in 1 a value changed by over 0.2 eV or only one search found the ion. Of 57 with a transition metal, 54 kept their ionisation energies and adiabatic affinity within 0.05 eV (about 0.5% of an ionisation energy), and in none a value changed by over 0.2 eV or only one search found the ion.", "check_in_a_second_code": "Psi4 1.11 repeated ωB97M-V's single points for 56 small molecules drawn at random, from its own first guess and with no search for the electronic state. Of 99 adiabatic ionisation energies and affinities, 88 agree within 0.02 eV (about 0.2% of an ionisation energy, or 1% of an affinity), and 9 differ by over 0.1 eV. In 8 of those Psi4's total energies are the higher, as they would be if it stopped in a higher state. The median difference is 0.3 meV. ", "doubts": ["Some of these results are doubtful; see the notes after them."], "ionisation": {"vertical_ionisation_energy": {"eV": {"ωB97M-V": 8.65, "PBE0-D3(BJ)": 8.71, "r²SCAN-D4": 8.69, "B2GP-PLYP-D3(BJ)": 8.82, "CCSD(T)": 8.73}, "agreement": "They agree on its sign, and span 0.17 eV (2% of ωB97M-V's).", "of_which_eV": {"spin–orbit": 0.0}}, "adiabatic_ionisation_energy": {"eV": {"ωB97M-V": 8.11, "PBE0-D3(BJ)": 8.37, "r²SCAN-D4": 8.46, "B2GP-PLYP-D3(BJ)": 8.45, "CCSD(T)": 8.31}, "agreement": "They agree on its sign, and span 0.35 eV (4% of ωB97M-V's).", "of_which_eV": {"zero-point": -0.02, "spin–orbit": -0.01}}, "the_ion's_relaxation_from_the_neutral's_structure_in_ωB97M-V_eV": -0.51, "the_orbital_that_is_emptied_in_ωB97M-V": {"percent_on": {"Mo 4d": 48, "O 2p": 19, "C 2p": 13, "Br 4p": 12, "Mo 5s": 5}, "rms_radius_Å": 2.0, "without_that_electron_it_is_a": "triplet"}}, "attachment": {"vertical_electron_affinity": {"eV": {"ωB97M-V": 2.91, "PBE0-D3(BJ)": 3.05, "r²SCAN-D4": 3.07, "B2GP-PLYP-D3(BJ)": 3.29, "CCSD(T)": 3.17}, "agreement": "They agree on its sign, and span 0.38 eV (13% of ωB97M-V's).", "of_which_eV": {"spin–orbit": 0.0}}, "adiabatic_electron_affinity": {"eV": {"ωB97M-V": 3.26, "PBE0-D3(BJ)": 3.47, "r²SCAN-D4": 3.54, "B2GP-PLYP-D3(BJ)": 3.72, "CCSD(T)": 3.6}, "agreement": "They agree on its sign, and span 0.46 eV (14% of ωB97M-V's).", "of_which_eV": {"zero-point": -0.01, "spin–orbit": -0.01}}, "anion's_vertical_detachment_energy": {"eV": {"ωB97M-V": 3.66, "PBE0-D3(BJ)": 3.8, "r²SCAN-D4": 3.79, "B2GP-PLYP-D3(BJ)": 4.03, "CCSD(T)": 3.91}, "agreement": "They agree on its sign, and span 0.37 eV (10% of ωB97M-V's).", "of_which_eV": {"spin–orbit": -0.02}}, "the_ion's_relaxation_from_the_neutral's_structure_in_ωB97M-V_eV": -0.37, "the_extra_electron's_orbital_in_the_relaxed_anion_in_ωB97M-V": {"percent_on": {"Mo 4d": 64, "O 2p": 20, "C 2p": 12}, "rms_radius_Å": 1.8, "without_that_electron_it_is_a": "doublet"}}, "breaking": {"a_threshold_is": "The least energy that an electron has to bring, for two parts at rest in their lowest forms. An ion can appear later than that, since no barrier or rate of breaking is calculated, and attachment happens only at the molecule's resonances, which aren't calculated either. A negative threshold means that the step gives out energy. To break a bond into neutrals or an ion pair, an electron usually has to excite the molecule first, which can take several eV more than the energy given. Only the breaks that are listed were calculated, and another, such as one within a ligand or the loss of H2 or HX, may need less.", "breaks": [{"parts": [{"species": "Mo(CO)3", "name": "tricarbonylmolybdenum", "spins": {"Mo(CO)3": "singlet", "Mo(CO)3⁺": "doublet", "Mo(CO)3⁻": "doublet"}, "in_ωB97M-V_eV": {"adiabatic ionisation energy": 7.71, "adiabatic electron affinity": 1.08}}, {"species": "Br", "name": "bromine atom", "spins": {"Br": "doublet", "Br⁺": "triplet", "Br⁻": "singlet"}, "in_ωB97M-V_eV": {"adiabatic ionisation energy": 11.71, "adiabatic electron affinity": 3.23}}], "thresholds": [{"bond dissociation energy at 0 K": "MoBr(CO)3 → Mo(CO)3 + Br", "eV": {"ωB97M-V": 3.12, "PBE0-D3(BJ)": 3.05, "r²SCAN-D4": 3.11, "B2GP-PLYP-D3(BJ)": 2.99, "CCSD(T)": 3.02}, "agreement": "They agree on its sign, and span 0.13 eV (4% of ωB97M-V's).", "of_which_eV": {"zero-point": 0.0, "spin–orbit": -0.14}}, {"dissociative ionisation": "e⁻ + MoBr(CO)3 → Mo(CO)3⁺ + Br + 2 e⁻", "eV": {"ωB97M-V": 10.83, "PBE0-D3(BJ)": 11.13, "r²SCAN-D4": 11.32, "B2GP-PLYP-D3(BJ)": 11.25, "CCSD(T)": 11.11}, "agreement": "They agree on its sign, and span 0.49 eV (5% of ωB97M-V's).", "of_which_eV": {"zero-point": -0.02, "spin–orbit": -0.15}, "dissociation_energy_of_MoBr(CO)3⁺_into_these_in_ωB97M-V_eV": 2.72}, {"dissociative ionisation": "e⁻ + MoBr(CO)3 → Mo(CO)3 + Br⁺ + 2 e⁻", "eV": {"ωB97M-V": 14.83, "PBE0-D3(BJ)": 14.8, "r²SCAN-D4": 14.93, "B2GP-PLYP-D3(BJ)": 14.66, "CCSD(T)": 14.7}, "agreement": "They agree on its sign, and span 0.27 eV (2% of ωB97M-V's).", "of_which_eV": {"zero-point": 0.0, "spin–orbit": -0.19}, "dissociation_energy_of_MoBr(CO)3⁺_into_these_in_ωB97M-V_eV": 6.71}, {"dissociative attachment": "e⁻ + MoBr(CO)3 → Mo(CO)3⁻ + Br", "eV": {"ωB97M-V": 2.04, "PBE0-D3(BJ)": 1.77, "r²SCAN-D4": 1.76, "B2GP-PLYP-D3(BJ)": 1.66, "CCSD(T)": 1.66}, "agreement": "They agree on its sign, and span 0.38 eV (19% of ωB97M-V's).", "of_which_eV": {"zero-point": -0.02, "spin–orbit": -0.15}, "dissociation_energy_of_MoBr(CO)3⁻_into_these_in_ωB97M-V_eV": 5.3}, {"dissociative attachment": "e⁻ + MoBr(CO)3 → Mo(CO)3 + Br⁻", "eV": {"ωB97M-V": -0.11, "PBE0-D3(BJ)": -0.21, "r²SCAN-D4": -0.21, "B2GP-PLYP-D3(BJ)": -0.24, "CCSD(T)": -0.24}, "agreement": "They agree on its sign, and span 0.13 eV (118% of ωB97M-V's).", "of_which_eV": {"zero-point": 0.0, "spin–orbit": 0.01}, "dissociation_energy_of_MoBr(CO)3⁻_into_these_in_ωB97M-V_eV": 3.15}, {"ion pair": "e⁻ + MoBr(CO)3 → Mo(CO)3⁺ + Br⁻ + e⁻", "eV": {"ωB97M-V": 7.6, "PBE0-D3(BJ)": 7.87, "r²SCAN-D4": 7.99, "B2GP-PLYP-D3(BJ)": 8.01, "CCSD(T)": 7.85}, "agreement": "They agree on its sign, and span 0.41 eV (5% of ωB97M-V's).", "of_which_eV": {"zero-point": -0.02, "spin–orbit": 0.01}}]}, {"parts": [{"species": "MoBr(CO)2", "name": "bromodicarbonylmolybdenum", "spins": {"MoBr(CO)2": "quartet", "MoBr(CO)2⁺": "triplet", "MoBr(CO)2⁻": "triplet"}, "in_ωB97M-V_eV": {"adiabatic ionisation energy": 7.76, "adiabatic electron affinity": 2.33}}, {"species": "CO", "name": "carbon monoxide", "spins": {"CO": "singlet", "CO⁺": "doublet"}, "in_ωB97M-V_eV": {"adiabatic ionisation energy": 14.21}, "notes": ["No form of CO⁻ was found that holds its electron and lies less than 1 eV above CO, in ωB97X-D3(BJ) and without zero-point energy."]}], "thresholds": [{"bond dissociation energy at 0 K": "MoBr(CO)3 → MoBr(CO)2 + CO", "eV": {"ωB97M-V": 1.68, "PBE0-D3(BJ)": 2.0, "r²SCAN-D4": 2.16, "B2GP-PLYP-D3(BJ)": 2.13, "CCSD(T)": 1.86}, "agreement": "They agree on its sign, and span 0.48 eV (29% of ωB97M-V's).", "of_which_eV": {"zero-point": -0.11, "spin–orbit": 0.0}}, {"dissociative ionisation": "e⁻ + MoBr(CO)3 → MoBr(CO)2⁺ + CO + 2 e⁻", "eV": {"ωB97M-V": 9.43, "PBE0-D3(BJ)": 9.84, "r²SCAN-D4": 9.99, "B2GP-PLYP-D3(BJ)": 9.91, "CCSD(T)": 9.7}, "agreement": "They agree on its sign, and span 0.56 eV (6% of ωB97M-V's).", "of_which_eV": {"zero-point": -0.09, "spin–orbit": 0.0}, "dissociation_energy_of_MoBr(CO)3⁺_into_these_in_ωB97M-V_eV": 1.32}, {"dissociative ionisation": "e⁻ + MoBr(CO)3 → MoBr(CO)2 + CO⁺ + 2 e⁻", "eV": {"ωB97M-V": 15.89, "PBE0-D3(BJ)": 15.98, "r²SCAN-D4": 16.0, "B2GP-PLYP-D3(BJ)": 16.16, "CCSD(T)": 15.86}, "agreement": "They agree on its sign, and span 0.30 eV (2% of ωB97M-V's).", "of_which_eV": {"zero-point": -0.1, "spin–orbit": 0.0}, "dissociation_energy_of_MoBr(CO)3⁺_into_these_in_ωB97M-V_eV": 7.78}, {"dissociative attachment": "e⁻ + MoBr(CO)3 → MoBr(CO)2⁻ + CO", "eV": {"ωB97M-V": -0.65, "PBE0-D3(BJ)": -0.49, "r²SCAN-D4": -0.43, "B2GP-PLYP-D3(BJ)": -0.61, "CCSD(T)": -0.77}, "agreement": "They agree on its sign, and span 0.34 eV (52% of ωB97M-V's).", "of_which_eV": {"zero-point": -0.1, "spin–orbit": 0.0}, "dissociation_energy_of_MoBr(CO)3⁻_into_these_in_ωB97M-V_eV": 2.61}, {"ion pair": "e⁻ + MoBr(CO)3 → MoBr(CO)2⁻ + CO⁺ + e⁻", "eV": {"ωB97M-V": 13.57, "PBE0-D3(BJ)": 13.48, "r²SCAN-D4": 13.41, "B2GP-PLYP-D3(BJ)": 13.41, "CCSD(T)": 13.23}, "agreement": "They agree on its sign, and span 0.34 eV (3% of ωB97M-V's).", "of_which_eV": {"zero-point": -0.1, "spin–orbit": 0.0}}]}], "notes": ["In ωB97M-V the lowest dissociative ionisation here is e⁻ + MoBr(CO)3 → MoBr(CO)2⁺ + CO + 2 e⁻, at 9.43 eV. It's the lowest in the other methods too.", "In ωB97M-V the lowest dissociative attachment here is e⁻ + MoBr(CO)3 → MoBr(CO)2⁻ + CO, at -0.65 eV. It's the lowest in the other methods too."]}, "structures": [{"species": "MoBr(CO)3", "spin": "doublet", "⟨S²⟩_in_ωB97M-V": 0.76, "spins_relaxed": ["doublet", "quartet", "sextet"], "starts_relaxed": {"by the learned potential": 42, "by DFT": 16}, "in_ωB97X-D3(BJ)": {"parts": [{"part": "Mo", "count": 1, "Hirshfeld_charge_e": 0.42, "Hirshfeld_spin": 0.67}, {"part": "Br", "count": 1, "distances_Å": {"Mo–Br": 2.433}, "Hirshfeld_charge_e": -0.23, "Hirshfeld_spin": 0.05}, {"part": "CO", "count": 1, "distances_Å": {"Mo–C": 1.93}, "Hirshfeld_charge_e": -0.09, "Hirshfeld_spin": 0.01}, {"part": "CO", "count": 2, "distances_Å": {"Mo–C": 1.983}, "Hirshfeld_charge_e": -0.05, "Hirshfeld_spin": 0.13}], "angles_degrees": {"Br–Mo–C": [110, 133, 135], "C–Mo–C": [82, 91]}, "zero_point_energy_eV": 0.696, "harmonic_wavenumbers_cm⁻¹": "23 49 75 89 99 268 369 422 432 444 450 494 504 604 632 2050 2072 2154", "atoms_Å": "Mo 0.000 0.000 0.000; Br 1.379 -1.383 -1.451; C 0.592 1.836 -0.060; O 0.938 2.927 -0.088; C 0.018 0.366 1.948; O 0.071 0.599 3.064; C -1.777 0.868 -0.176; O -2.781 1.394 -0.312"}}, {"species": "MoBr(CO)3⁺", "spin": "triplet", "⟨S²⟩_in_ωB97M-V": 2.01, "spins_relaxed": ["singlet", "triplet", "quintet"], "electronic_energies_of_other_low_spins_over_this_one_eV": {"singlet": {"ωB97M-V": 0.23, "PBE0-D3(BJ)": 0.21, "r²SCAN-D4": 0.2, "B2GP-PLYP-D3(BJ)": 0.2, "note": "This is a mixture of spins (⟨S²⟩ is 1.00 in ωB97M-V), so the pure singlet's gap may differ much. It's probably about twice as large."}, "quintet": {"ωB97M-V": 0.27, "PBE0-D3(BJ)": 0.45, "r²SCAN-D4": 0.61, "B2GP-PLYP-D3(BJ)": 0.48}}, "starts_relaxed": {"by the learned potential": 60, "by DFT": 25}, "in_ωB97X-D3(BJ)": {"parts": [{"part": "Mo", "count": 1, "Hirshfeld_charge_e": 0.61, "Hirshfeld_spin": 1.35}, {"part": "Br", "count": 1, "distances_Å": {"Mo–Br": 2.349}, "Hirshfeld_charge_e": -0.01, "Hirshfeld_spin": 0.24}, {"part": "CO", "count": 2, "distances_Å": {"Mo–C": 2.007}, "Hirshfeld_charge_e": 0.1, "Hirshfeld_spin": 0.11}, {"part": "CO", "count": 1, "distances_Å": {"Mo–C": 2.203}, "Hirshfeld_charge_e": 0.19, "Hirshfeld_spin": 0.2}], "angles_degrees": {"Br–Mo–C": [100, 163], "C–Mo–C": [89, 93]}, "zero_point_energy_eV": 0.675, "harmonic_wavenumbers_cm⁻¹": "42 43 63 69 96 271 316 319 344 379 394 416 418 437 578 2193 2229 2284", "atoms_Å": "Mo 0.000 0.000 0.000; Br 1.793 -1.459 -0.417; C 0.950 1.758 -0.180; O 1.521 2.725 -0.267; C 0.161 0.162 1.993; O 0.295 0.246 3.108; C -1.989 0.947 -0.023; O -2.998 1.431 -0.030"}}, {"species": "MoBr(CO)3⁻", "spin": "singlet", "spins_relaxed": ["singlet", "triplet"], "starts_relaxed": {"by the learned potential": 28, "by DFT": 9}, "in_ωB97X-D3(BJ)": {"parts": [{"part": "Mo", "count": 1, "Hirshfeld_charge_e": 0.25}, {"part": "Br", "count": 1, "distances_Å": {"Mo–Br": 2.54}, "Hirshfeld_charge_e": -0.4}, {"part": "CO", "count": 3, "distances_Å": {"Mo–C": 1.902}, "Hirshfeld_charge_e": -0.28}], "angles_degrees": {"Br–Mo–C": [129, 130], "C–Mo–C": [84]}, "zero_point_energy_eV": 0.71, "harmonic_wavenumbers_cm⁻¹": "50 51 92 94 101 222 442 462 462 533 533 541 669 669 709 1903 1903 2026", "atoms_Å": "Mo 0.000 0.000 0.000; Br 1.042 -1.902 -1.324; C 0.476 1.841 0.047; O 0.759 2.972 0.084; C -0.180 0.206 1.883; O -0.297 0.344 3.035; C -1.781 0.669 -0.038; O -2.870 1.087 -0.054"}}], "notes_on_the_results": {"doubts": ["ωB97M-V is 0.38 eV from CCSD(T) for e⁻ + MoBr(CO)3 → Mo(CO)3⁻ + Br, so the main value is unsure.", "The methods disagree on the spin of MoBr(CO)2: the doublet is lower in B2GP-PLYP-D3(BJ), by up to 0.06 eV. The relaxed MoBr(CO)2 is taken as the quartet in every method.", "The quintet of MoBr(CO)2⁺ lies too close to its triplet to be sure of its spin."]}, "run_times": ["search over shapes, conformers and spins, with the learned potential OrbMol-v2, 2 runs (6 to 8 atoms): 25 to 33 s each on 4 vCPUs (AMD EPYC).", "ωB97X-D3(BJ) relaxations of a neutral species, with its vibrations, and its single points in four functionals and with spin–orbit coupling, and its ions at that structure, its Hartree–Fock orbitals and its dipole in small fields, in PySCF, 3 runs (6 to 8 atoms): 567 to 3,268 s each on 8 vCPUs (Intel Xeon).", "CCSD(T) in a quadruple-zeta basis, in PySCF, 6 runs (8 atoms): 903 to 7,403 s each on 32 vCPUs (AMD EPYC, Intel Xeon).", "search over the ions' shapes, conformers and spins, with the learned potential OrbMol-v2, 3 runs (6 to 8 atoms): 32 to 59 s each on 4 vCPUs (AMD EPYC).", "ωB97X-D3(BJ) relaxations of a cation, with its vibrations, and its single points in four functionals and with spin–orbit coupling, in PySCF, 3 runs (6 to 8 atoms): 955 to 6,838 s each on 8 vCPUs (AMD EPYC, Intel Xeon).", "ωB97X-D3(BJ) relaxations of an anion, with its vibrations, and its single points in four functionals and with spin–orbit coupling, in PySCF, 3 runs (6 to 8 atoms): 1,132 to 2,413 s each on 8 vCPUs (AMD EPYC).", "CCSD(T) in a quadruple-zeta basis, in PySCF, 12 runs (6 to 7 atoms): 230 to 4,331 s each on 16 vCPUs (AMD EPYC, Intel Xeon).", "ωB97X-D3(BJ) relaxations of a neutral species, with its vibrations, and its single points in four functionals and with spin–orbit coupling, and its ions at that structure, its Hartree–Fock orbitals and its dipole in small fields, in PySCF, 2 runs (1 to 2 atoms): 18 to 21 s each on 4 vCPUs (AMD EPYC).", "CCSD(T) in a quadruple-zeta basis, in PySCF, 5 runs (1 to 2 atoms): 7 to 16 s each on 4 vCPUs (AMD EPYC).", "ωB97X-D3(BJ) relaxations of a cation, with its vibrations, and its single points in four functionals and with spin–orbit coupling, in PySCF, 2 runs (1 to 2 atoms): 17 to 26 s each on 4 vCPUs (AMD EPYC).", "ωB97X-D3(BJ) relaxations of an anion, with its vibrations, and its single points in four functionals and with spin–orbit coupling, in PySCF (1 atoms): 22 s on 4 vCPUs (AMD EPYC).", "ωB97X-D3(BJ) relaxations of an anion, in PySCF (2 atoms): 14 s on 4 vCPUs (AMD EPYC)."]}